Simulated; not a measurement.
{"formula": "CsKLiH3", "space_group": "P2_1/m", "property": "Bader charges", "method": {"name": "r²SCAN, with Bader's analysis of the density", "program": "our DFT code", "known_error": "In our tests on over 100 crystals, our DFT code's and VASP's mean charges of an element differed by 0.01 e in the median, and by about 0.3 e at most, in perchlorates, where our DFT code's match a calculation with all the electrons."}, "notes": ["Sites are numbered by element in the order of the structure's list, and are given only where an element's atoms differ by 0.05 e or more.", "A Bader charge is not an oxidation state: in a salt it's usually smaller, and in an alloy it also counts how the atoms share the space.", "Our own script averages the atoms' charges, and gives any maximum of the density on a bond between two like atoms of a non-metal or metalloid to those atoms.", "The remaining notes are on the crystal's structure and ground state.", "The gap in r²SCAN is typically 20 to 30% too narrow, by our tests."], "structure": {"cell": {"a": 8.467, "b": 3.915, "c": 8.763, "beta": 102.99}, "sites": [["Cs", "2e", 0.2143, 0.25, 0.1841], ["K", "2e", 0.1658, 0.25, 0.6482], ["Li", "2e", 0.6035, 0.25, 0.0768], ["H", "2e", 0.4704, 0.25, 0.8753], ["H", "2e", 0.8242, 0.25, 0.1145], ["H", "2e", 0.834, 0.25, 0.566]], "relaxed_in": "r²SCAN", "starting_structure": "a calculated one from the Alexandria database"}, "values": {"mean_charges_e": {"Cs": 0.77, "K": 0.79, "Li": 0.87, "H": -0.81}, "charges_of_unlike_sites_e": {"H1": -0.85, "H2": -0.81, "H3": -0.77}, "mean_basin_volumes_Å3": {"Cs": 40.6, "K": 23.7, "Li": 4.2, "H": 20.3}}, "ground_state": {"method": "r²SCAN", "program": "our DFT code", "energy_above_hull_meV_per_atom": 55, "magnetic_order": "none"}, "notes_on_the_results": {"notes": ["The basins leave out 9% of the cell, where the density is under 0.001 electrons per bohr³."]}, "run_times": {"this_property": ["Our DFT code, r²SCAN single point with Bader charges (12 atoms, 150 k-points): 21 s on 4 vCPUs (Intel Xeon)."]}}